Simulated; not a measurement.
{"formula": "CsAgPaTe4", "space_group": "P2_1/m", "property": "relaxed structure and formation energy", "method": {"name": "r²SCAN+rVV10", "program": "dft", "known_error": "On compounds of Pa to Cm in our tests, with or without rVV10, it missed over 50 measured formation enthalpies by 0.07 to 0.08 eV per atom and 147 volumes by 2.2% on average. Its competing phases and elements may have used any of our builds. Put on one zero, their energies agreed within 0.13 meV per atom in nine of ten, but about one magnetic run in fifty ended in another state."}, "notes": ["A learned potential took the relaxation's first steps, and DFT finished it. No distortion of lower symmetry was looked for, except any that an order of spins or orbitals brings, so the crystal may be unstable against one.", "The values with spin–orbit coupling rest on a further run, with no atom moved. All the others leave it out. With Pa to Cm we haven't tested the coupling's effect on the formation energy against measurement, and it can differ much between functionals and between programs.", "The hull is built from a list of measured and predicted phases of these elements, in the same method. Most of those were relaxed by a learned potential and then loosely by DFT, which in a few left the potential's cell as it was.", "In our tests the cohesive energies of 22 transition metals missed by 0.4 eV per atom on average, and a compound carries its elements' errors in proportion.", "In our tests the cohesive energies of Th to Cm missed by up to 1 eV per atom.", "The states at the Fermi level are averaged over about 0.1 eV.", "A label such as Te1 counts that element's sites, in the structure's order.", "The formation energy is relative to bcc Cs, fcc Ag, tetragonal Pa and trigonal Te.", "Our list of phases has no other structure of this formula, so none was compared.", "Few compounds of Pa have been made, so a missing competing phase is likelier than usual.", "Protactinium has no stable isotope, so this crystal is radioactive."], "structure": {"cell": {"a": 7.691, "b": 6.301, "c": 10.445, "beta": 110.38}, "sites": [["Cs", "2e", 0.1977, 0.25, 0.0489], ["Ag", "2e", 0.7311, 0.25, 0.685], ["Pa", "2e", 0.2755, 0.25, 0.5606], ["Te", "2e", 0.5321, 0.25, 0.8499], ["Te", "2e", 0.5565, 0.25, 0.407], ["Te", "4f", 0.0294, 0.5102, 0.6904]], "relaxed_in": "r²SCAN+rVV10", "before_relaxation": {"source": "a calculated one from the Alexandria database", "space_group": "P2_1/m", "cell": {"a": 7.818, "b": 6.308, "c": 10.811, "beta": 108.82}, "sites": [["Cs", "2e", 0.2211, 0.25, 0.0521], ["Ag", "2e", 0.7268, 0.25, 0.6796], ["Pa", "2e", 0.2733, 0.25, 0.5546], ["Te", "2e", 0.514, 0.25, 0.8323], ["Te", "2e", 0.563, 0.25, 0.4116], ["Te", "4f", 0.0254, 0.5088, 0.6849]]}}, "values": {"formation_energy_eV_per_atom": -0.835, "energy_above_hull_meV_per_atom": 41, "cohesive_energy_eV_per_atom": 3.81, "band_gap_eV": 0.0, "states_at_fermi_level_per_eV_per_atom": 0.19, "unenhanced_sommerfeld_coefficient_mJ_per_K2_per_mol_of_atoms": 0.45, "density_g_per_cm3": 6.87, "volume_Å3_per_atom": 33.89, "magnetic_order": "none", "formation_energy_with_spin_orbit_eV_per_atom": -0.847, "band_gap_with_spin_orbit_eV": 0.0, "states_at_fermi_level_with_spin_orbit_per_eV_per_atom": 0.33, "dimensions_of_bonding": 3, "is_polar": false, "nearest_neighbours_Å": {"Ag–Te": 2.67, "Pa–Te": 2.98, "Cs–Te": 3.72}, "neighbours": {"Cs": "8 Te at 3.72 to 4.01 Å [1 more Te at 4.81 Å]", "Ag": "4 Te (1 at 2.67, 1 at 2.74 and 2 at 2.80 Å) and 1 Pa at 3.29 Å [AgTe₄, with angles of 72, 97, 120 and 129°]", "Pa": "8 Te at 2.98 to 3.38 Å and 1 Ag at 3.29 Å", "Te1": "1 Ag at 2.67 Å, 1 Pa at 2.98 Å and 3 Cs (2 at 3.72 and 1 at 3.83 Å)", "Te2": "1 Ag at 2.74 Å, 3 Pa (1 at 3.11 and 2 at 3.38 Å) and 1 Cs at 3.80 Å", "Te3": "1 Ag at 2.80 Å, 2 Te at 3.02 and 3.28 Å, 2 Pa at 3.15 and 3.22 Å and 2 Cs at 3.87 and 4.01 Å"}, "lowest_mixture_of_other_formulas": [{"formula": "Cs2Ag2PaTe4", "space_group": "C2/m", "share_of_atoms": 0.533, "formation_energy_eV_per_atom": -0.957, "structure_is_from": "Alexandria"}, {"formula": "PaTe3", "space_group": "P2_1/m", "share_of_atoms": 0.223, "formation_energy_eV_per_atom": -0.881, "structure_is_by_analogy": true}, {"formula": "CsPaTe6", "space_group": "P2_1/c", "share_of_atoms": 0.195, "formation_energy_eV_per_atom": -0.793, "structure_is_by_analogy": true}, {"formula": "Ag7PaTe6", "space_group": "R3", "share_of_atoms": 0.049, "formation_energy_eV_per_atom": -0.318, "structure_is_from": "Alexandria"}], "energy_above_that_mixture_meV_per_atom": 41}, "notes_on_the_results": {"notes": ["Through its 4 Te, Ag shares edges with 4 Pa. Through its 8 Te, Pa shares edges with 4 Ag and 4 Pa, and corners with 2 Pa. That count leaves out Cs.", "No lower state came from starting with parallel or opposed spins.", "Its electrons could fill whole bands, but these overlap the next by at least 1.28 eV. DFT can miss strong correlation in the 5f bands of protactinium, so the real states at the Fermi level may be quite different."]}, "run_times": {"relaxation_and_ground_state": ["The learned potential PET-MAD, first guess at the structure, which DFT may not use (14 atoms): 16 s on 4 vCPUs (AMD EPYC).", "r²SCAN+rVV10 single point (14 atoms, 18 k-points, spin-polarised): 45 s on 4 vCPUs (Intel Xeon).", "r²SCAN+rVV10 single point, 13 runs: from 13 s (14 atoms, 100 k-points, light settings) to 1.7 min (28 atoms, 48 k-points, spin-polarised, light settings) on 16 vCPUs (Intel Xeon), summing to 8.3 min.", "r²SCAN+rVV10 relaxation, 2 runs (14 atoms): 51 s (192 k-points, 5 steps) and 56 s (72 k-points, 9 steps) on 16 vCPUs (Intel Xeon).", "r²SCAN+rVV10 single point with band energies (14 atoms, 96 k-points, bands at 168 k-points): 46 s on 16 vCPUs (Intel Xeon).", "r²SCAN+rVV10 single point with density of states (14 atoms, 50 k-points, 400-point k-mesh for the density of states): 24 s on 16 vCPUs (Intel Xeon).", "r²SCAN+rVV10+SOC single point with density of states (14 atoms, 50 k-points, 400-point k-mesh for the density of states): 2.4 min on 16 vCPUs (Intel Xeon).", "Together these used 3.7 vCPU-hours."]}}